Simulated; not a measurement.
{"material": "amorphous Al₆₀La₄₀ oxynitride with 44% N", "nominal_atomic_percent": {"Al": 26.91, "La": 17.94, "N": 24.26, "O": 30.88}, "how_its_cells_were_made": "The learned potential PET-MAD-S 1.6 cooled 6 melts of about 97 atoms (starting temperature 3300 to 4000 K) at 73 to 87 K/ps, with its pressure corrected to DFT's, to 45% of their starting temperature, and then to 300 K in a few ps. VASP, in r²SCAN+rVV10 without spin, then relaxed each glass's atoms and volume at 0 K. Springs kept the hot anions from pairing. So fast a quench leaves more disorder than a real glass has, and the composition may really crystallise or unmix.", "cells": 6, "density": {"method": "The volume that VASP's r²SCAN+rVV10 gave after the learned potential's quench.", "known_error": "It was 4% from the measured density (root mean square) in 45 oxide glasses and dense films.", "g_per_cm3": 4.72}, "thermal_conductivity": {"method": "Calculated by the harmonic theory of Allen and Feldman, in r²SCAN+rVV10 without spin, by our plane-wave PAW DFT code. That relaxed each cell's atoms again at its volume, to 0.003 eV/Å, and found its force constants by perturbation theory, at 500 eV and Γ. They were interpolated to 4×4×4 wavevectors, with the long-ranged forces of the Born charges. A mode's diffusivity sums its couplings to the others by the heat flux, and we gave that sum's delta function a Gaussian's standard deviation of 1.2 to 1.3 meV, which is four spacings of the lower half of the modes. The modes have Bose–Einstein statistics, and the structure is frozen at every temperature. Anharmonicity, the long free paths of sound waves, any electrons' heat and a film's interfaces are left out.", "known_error": "It usually reads low, and it failed its check on films. For about 55 bulk oxide glasses at room temperature, it gave a median 0.8 of the measured value, and 0.65 to 1.1 for eight in ten. About a quarter of those were measured as diffusivities, which we multiplied by our own heat capacities. For 19 oxide and nitride films the median was 0.8 too, but that range was 0.5 to 1.6, and it predicted the changes between one laboratory's films no better than assuming none. In–Zn and In–Ga–Zn oxides read 0.45 to 0.75, and no oxide of Hf or Zr could be checked. Other temperatures are nearly unchecked, and the cold values can be much lower still, as Si₃N₄'s was at 100 K.", "numerical_tests": "In tests on three to fourteen oxide cells each, other k-points, a higher cutoff or HSE06 moved the value at 300 K by under 2%. Twice the atoms moved Al₂O₃'s by 2%, and SiO₂'s by −1 ± 8%. VASP's force constants, with our own sum, agreed within 3% in two cells.", "at_300_k_w_per_m_k": 0.798, "its_standard_error_over_the_cells": 0.01, "by_cell_at_300_k_w_per_m_k": {"1": 0.754, "2": 0.829, "3": 0.805, "4": 0.842, "5": 0.756, "6": 0.801}, "thermal_diffusivity_at_300_k_mm2_per_s": 0.38, "by_temperature_w_per_m_k": {"100 K": 0.356, "150 K": 0.521, "200 K": 0.645, "250 K": 0.734, "300 K": 0.798, "400 K": 0.878, "500 K": 0.923, "600 K": 0.95}}, "minimum_thermal_conductivity": {"method": "Cahill and Pohl's formula, for comparison, with the speeds of sound from Voigt's averages of VASP's r²SCAN+rVV10 elastic constants. For those a learned potential proposed how the ions follow a strain.", "known_error": "For about 75 oxides and nitrides, the value at 300 K was a median 1.0 times the measured one, and 0.7 to 1.6 for eight in ten. Such cells' Young's moduli average about a fifth under the measured ones, so the speeds are probably a tenth low.", "longitudinal_and_transverse_speeds_km_per_s": [5.72, 2.98], "at_300_k_w_per_m_k": 0.97, "at_high_temperature_w_per_m_k": 1.1}, "thermodynamics": {"method": "Our harmonic sums over the same r²SCAN+rVV10 modes of our DFT code, at constant volume.", "known_error": "They weren't checked against measurements. They leave out anharmonicity, expansion, the glass transition and the configurational entropy.", "heat_capacity_j_per_g_k": {"100 K": 0.178, "150 K": 0.269, "200 K": 0.343, "250 K": 0.401, "300 K": 0.445, "400 K": 0.503, "500 K": 0.537, "600 K": 0.558}, "vibrational_entropy_at_300_k_j_per_k_and_mole_of_atoms": 18.7, "zero_point_energy_mev_per_atom": 74.4}, "vibrations": {"method": "Our sums over the same harmonic r²SCAN+rVV10 modes and Allen–Feldman diffusivities of our DFT code, with the cells pooled. A participation ratio is 1 where all atoms share a mode's energy equally.", "known_error": "They weren't checked against measurements. In four cells of various glasses, VASP's wavenumbers agreed within about 5 cm⁻¹ (root mean square). So small a cell describes the lowest band poorly, and overstates a localised mode's participation ratio.", "columns": ["per cent of the modes", "their mean diffusivity in mm²/s", "per cent of the conductivity at 300 K", "their mean participation ratio at Γ", "per cent of the infrared intensity at Γ, by the Born charges of every cell"], "by_wavenumber_per_cm": {"0 to 100": [9.6, 0.51, 17.7, 0.15, 1.5], "100 to 200": [15.4, 0.365, 19.6, 0.29, 8.1], "200 to 300": [15.0, 0.409, 19.7, 0.43, 10.1], "300 to 400": [14.9, 0.43, 18.6, 0.4, 12.6], "400 to 500": [12.1, 0.39, 11.9, 0.39, 12.8], "500 to 600": [9.7, 0.285, 5.8, 0.31, 12.7], "600 to 700": [8.9, 0.222, 3.4, 0.24, 19.3], "700 to 800": [7.8, 0.217, 2.3, 0.18, 14.1], "800 to 900": [5.1, 0.156, 0.9, 0.1, 6.6], "900 to 1000": [1.4, 0.065, 0.1, 0.04, 2.0], "1000 to 1100": [0.1, 0.021, 0.0, 0.02, 0.2]}}, "dielectric_response": {"method": "Perturbation theory in r²SCAN+rVV10 by our DFT code, on a shifted 2×2×2 mesh, with the ions' part from the harmonic modes at Γ. One soft mode can dominate that part in a cell, so these are medians over every cell.", "known_error": "These weren't themselves checked against measurements. In 356 oxide cells both constants were a median 2% above those of a method in VASP, whose static constant erred by about 25% against measured oxides. That one was 1.6 to 1.8 times too high for five of nine films with much La or Zr, and only 0.4 to 0.6 of the four highest measured constants, those of Nb₂O₅, SrTa₂O₆, LaLuO₃ and a bismuth borate.", "electronic_dielectric_constant": 4.36, "static_dielectric_constant": 18.6, "mean_born_charges_e": {"Al": 2.5, "La": 3.99, "N": -2.7, "O": -2.39}}, "run_times": ["r²SCAN+rVV10 relaxation, perturbation theory with a field and Allen–Feldman sums in our DFT code, 6 runs (96 to 98 atoms): 419 to 567 s each on 16 vCPUs (AMD EPYC)."]}